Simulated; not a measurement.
{"material": "amorphous HfMgO₃ on monolayer WSe₂", "family": "amorphous insulators on monolayer channels", "design": {"channel": "WSe2", "host": "Hf", "guest": "Mg", "share": 0.5, "nitrogen": 0}, "what": "one periodic stack of amorphous HfMgO₃ and monolayer WSe₂, with two interfaces", "formula": "Hf26Mg26W12H8O82Se24", "method": "A stack is periodic, with one perfect trigonal prismatic sheet of 12 formula units between the two faces of a film of the insulator. The film was melted and quenched alone by the learned potential PET-MAD, with every mass set to 25 u, and four hydrogens on each face, which extra anions balance (two H₂O in an oxide). Restraints kept it within 21 Å, the anions apart, and each hydrogen on an anion near its face. That potential, with D3's dispersion, laid the sheet on the film and set the stack's height. Then r²SCAN+rVV10 relaxed its atoms for up to about eight steps at Γ, and r²SCAN at one other k-point lined up the sheet and the film's middle by the potentials at their atoms. The insulator's edges are medians over 6 cells of the glass alone, which PET-MAD quenched and r²SCAN relaxed. They are from PBE0 with 1/ε∞ of exact exchange, in one snapshot of PET-MAD's zero-point and 300 K vibrations. The sheet is cut from the 2H crystal, as r²SCAN+rVV10 relaxes that. Its edges are the free sheet's in HSE06, each moved as spin–orbit coupling moves r²SCAN's. The code is our DFT code, but for the crystal, the spin–orbit shifts and the glass's ε∞, which are VASP's.", "check_against_measurements": {"summary": "This method failed its check, against 20 barriers for holes by photoemission on MoS₂ and WS₂ of one or more layers. A change of insulator was 1.31 eV off (root mean square), where 0.5 was allowed and predicting no change gives 1.28. The values were 1.0 eV off, and the worst, one each of TiO₂ and ZnO, 2.5 eV. Three changes of channel on silica were 0.95 eV off, against 0.57. Six conduction edges by internal photoemission were from 0.4 eV too low to 1.4 eV too high. These figures are from before hydrogen was tethered to the anions in the melt. The channel's gap, which the barrier for electrons subtracts, is unchecked, as are the density, the permittivity and the bonds.", "properties": {}}, "caveats": ["The barriers rest on the dipoles of the film's faces, which the potential and the assumed amount of hydrogen set, and the standard errors leave that out. The potential feels no long-range field, and nothing keeps a film unpolarised. So a stack's barriers are for the film's middle, between faces whose own can differ by 2 eV. An insulator that is grown on a sheet may meet it quite differently, and its screening of the sheet's gap isn't included.", "A stack has a gap if r²SCAN gives it over 0.3 eV at its one k-point. The others are averaged in, and the mean is unsound if they are the majority.", "By our own rule, a cell is partly crystallised if its cations' strongest Bragg peak is over half a perfect crystal's. Glassy ones have 0.15 to 0.4 of it, and some lie between.", "The hybrid's gaps of these glasses can miss those of real films by about 2 eV either way. Silica's is 9.9 eV against a measured 8.9 (Afanas'ev and Stesmans, 2000).", "The quick quench leaves defects in some films, such as molecules of water, or silicon with under four anions."], "this_stack": {"electron_barrier_ev": 2.142, "hole_barrier_ev": 2.262, "r2scan_gap_at_one_k_point_ev": 2.294}, "mean_of_all_stacks": {"electron_barrier_ev": 2.157, "hole_barrier_ev": 2.246, "percent_with_a_gap": 100.0}, "partly_crystallised": false, "strongest_bragg_peak_of_the_cations": 0.312, "closest_pair_across_without_hydrogen": {"atoms": "Se–O", "angstrom": 2.99}, "hydrogens_on_no_anion": 0, "oxygens_with_two_or_more_hydrogens": 0, "quench_ps": 15.6, "structure_from_learned_potential": {"lattice_angstrom": [[11.424, 0.0, 0.0], [-5.712, 9.894, 0.0], [0.0, 0.0, 24.961]], "sites_fractional": [["W", 0.1698, 0.6599, 0.068], ["Se", 0.837, 0.3273, 0.0005], ["Se", 0.8369, 0.3279, 0.1343], ["W", 0.3392, 0.9952, 0.0684], ["Se", 0.0041, 0.66, 0.0007], ["Se", 0.0028, 0.6599, 0.1343], ["W", 0.1697, 0.1619, 0.0672], ["Se", 0.8368, 0.8275, 0.0006], ["Se", 0.8359, 0.8271, 0.134], ["W", 0.337, 0.4942, 0.0673], ["Se", 0.0029, 0.1613, 0.0009], ["Se", 0.0034, 0.1608, 0.1341], ["W", 0.5046, 0.8276, 0.068], ["Se", 0.17, 0.494, 0.0009], ["Se", 0.1706, 0.4937, 0.1342], ["W", 0.5041, 0.3278, 0.0673], ["Se", 0.1715, 0.9923, 0.0027], ["Se", 0.168, 0.9937, 0.1327], ["W", 0.6699, 0.6605, 0.0671], ["Se", 0.3369, 0.3272, 0.0006], ["Se", 0.3367, 0.3272, 0.1339], ["W", 0.8366, 0.9944, 0.0673], ["Se", 0.5033, 0.6611, 0.0008], ["Se", 0.5036, 0.6601, 0.1342], ["W", 0.6708, 0.1612, 0.0675], ["Se", 0.3377, 0.8283, 0.0025], ["Se", 0.3371, 0.8275, 0.1347], ["W", 0.8366, 0.4938, 0.0673], ["Se", 0.5038, 0.1604, 0.0009], ["Se", 0.5052, 0.1624, 0.1342], ["W", 0.0013, 0.8248, 0.0675], ["Se", 0.6704, 0.4939, 0.0003], ["Se", 0.6702, 0.4944, 0.134], ["W", 0.0031, 0.3274, 0.0676], ["Se", 0.6699, 0.9941, 0.0007], ["Se", 0.6709, 0.9948, 0.1343], ["O", 0.4706, 0.3834, 0.7288], ["O", 0.0957, 0.8505, 0.44], ["O", 0.2309, 0.7312, 0.78], ["Mg", 0.0502, 0.69, 0.4845], ["Hf", 0.4237, 0.7787, 0.8154], ["Hf", 0.8841, 0.6745, 0.8015], ["O", 0.4202, 0.4554, 0.6103], ["O", 0.9929, 0.3504, 0.7275], ["O", 0.7764, 0.4626, 0.3991], ["O", 0.8299, 0.2545, 0.3505], ["O", 0.1997, 0.5447, 0.5935], ["O", 0.4688, 0.2421, 0.6028], ["Hf", 0.688, 0.5443, 0.4552], ["Mg", 0.9276, 0.0313, 0.4794], ["Mg", 0.7542, 0.2441, 0.6321], ["O", 0.6857, 0.3504, 0.6735], ["O", 0.9465, 0.1726, 0.5366], ["Hf", 0.6296, 0.8225, 0.5147], ["Hf", 0.2026, 0.4518, 0.7668], ["O", 0.3595, 0.3047, 0.2936], ["Mg", 0.4703, 0.9153, 0.3337], ["Mg", 0.2401, 0.7269, 0.6971], ["Mg", 0.1659, 0.2922, 0.4645], ["O", 0.5251, 0.106, 0.3236], ["O", 0.6624, 0.5264, 0.8038], ["Mg", 0.9579, 0.4206, 0.4066], ["Mg", 0.61, 0.0609, 0.7942], ["Hf", 0.2872, 0.2579, 0.5971], ["O", 0.301, 0.7001, 0.8826], ["O", 0.7185, 0.2387, 0.5537], ["O", 0.462, 0.6961, 0.559], ["O", 0.3995, 0.593, 0.7893], ["Mg", 0.4302, 0.5151, 0.5181], ["Mg", 0.2991, 0.2175, 0.7333], ["Hf", 0.1223, 0.8917, 0.6292], ["Hf", 0.2927, 0.9458, 0.7767], ["O", 0.5848, 0.0696, 0.6452], ["O", 0.36, 0.8528, 0.4024], ["O", 0.7564, 0.5345, 0.5924], ["O", 0.9742, 0.7332, 0.3408], ["O", 0.6099, 0.3635, 0.4952], ["O", 0.3824, 0.5937, 0.3643], ["Mg", 0.1239, 0.6299, 0.8477], ["Mg", 0.7974, 0.4413, 0.5373], ["O", 0.9411, 0.4237, 0.4928], ["O", 0.077, 0.8411, 0.8013], ["O", 0.1219, 0.0863, 0.9004], ["O", 0.1619, 0.2678, 0.7467], ["Hf", 0.7777, 0.7971, 0.6826], ["O", 0.713, 0.4078, 0.2978], ["Mg", 0.5822, 0.4422, 0.633], ["O", 0.2442, 0.0929, 0.7943], ["O", 0.4865, 0.4732, 0.4357], ["O", 0.949, 0.0712, 0.8009], ["O", 0.3106, 0.9523, 0.5917], ["O", 0.0744, 0.7, 0.6562], ["O", 0.7443, 0.6965, 0.4003], ["Mg", 0.8379, 0.7208, 0.5542], ["O", 0.6636, 0.1568, 0.432], ["Hf", 0.403, 0.4218, 0.3596], ["O", 0.9227, 0.0004, 0.3853], ["Hf", 0.5833, 0.9099, 0.6802], ["Hf", 0.3692, 0.1422, 0.3109], ["Hf", 0.3527, 0.7973, 0.565], ["O", 0.4647, 0.1473, 0.7373], ["Mg", 0.389, 0.6045, 0.6342], ["O", 0.7426, 0.0149, 0.7369], ["O", 0.1181, 0.6131, 0.4008], ["O", 0.5688, 0.7212, 0.6931], ["O", 0.1113, 0.088, 0.4636], ["O", 0.9192, 0.434, 0.6218], ["O", 0.0726, 0.8143, 0.5491], ["Hf", 0.4233, 0.0913, 0.6584], ["O", 0.6435, 0.6484, 0.5148], ["Hf", 0.8212, 0.2119, 0.4949], ["Hf", 0.1601, 0.8013, 0.3667], ["Hf", 0.1809, 0.9886, 0.5054], ["Mg", 0.4284, 0.2784, 0.4575], ["O", 0.2518, 0.4892, 0.4761], ["O", 0.2262, 0.7037, 0.5025], ["Hf", 0.3155, 0.6537, 0.427], ["Hf", 0.6655, 0.2758, 0.3644], ["Mg", 0.1273, 0.5058, 0.5234], ["O", 0.7025, 0.5926, 0.6871], ["O", 0.1257, 0.2693, 0.6213], ["Mg", 0.5467, 0.5758, 0.7459], ["O", 0.8652, 0.5364, 0.7441], ["O", 0.871, 0.8285, 0.8588], ["Mg", 0.5336, 0.1959, 0.5383], ["Hf", 0.0668, 0.0074, 0.83], ["Mg", 0.5953, 0.729, 0.3753], ["O", 0.7139, 0.2635, 0.7907], ["Mg", 0.1199, 0.1042, 0.3836], ["O", 0.9616, 0.2426, 0.4338], ["O", 0.7349, 0.9141, 0.6276], ["O", 0.47, 0.8977, 0.7442], ["O", 0.0862, 0.4543, 0.8226], ["O", 0.4203, 0.9669, 0.8325], ["O", 0.4803, 0.2767, 0.3787], ["O", 0.8892, 0.1864, 0.6478], ["Hf", 0.9344, 0.0592, 0.6021], ["O", 0.5172, 0.7493, 0.4484], ["O", 0.7485, 0.0044, 0.4652], ["O", 0.9338, 0.5735, 0.8487], ["O", 0.3285, 0.0448, 0.2409], ["O", 0.2846, 0.8277, 0.3013], ["O", 0.5987, 0.5834, 0.3191], ["Mg", 0.908, 0.4091, 0.7912], ["Hf", 0.6283, 0.3507, 0.7471], ["O", 0.5142, 0.9323, 0.5245], ["O", 0.261, 0.9178, 0.6945], ["Mg", 0.4814, 0.9935, 0.4542], ["O", 0.3813, 0.0864, 0.4856], ["Mg", 0.78, 0.5851, 0.3372], ["Hf", 0.9482, 0.1478, 0.7258], ["O", 0.8617, 0.6166, 0.4953], ["O", 0.9658, 0.0079, 0.6807], ["O", 0.2315, 0.2925, 0.3923], ["Hf", 0.7946, 0.0773, 0.3853], ["O", 0.2312, 0.5417, 0.6946], ["O", 0.6132, 0.8965, 0.8342], ["O", 0.1165, 0.0494, 0.5749], ["O", 0.2081, 0.0101, 0.3525], ["O", 0.2567, 0.1239, 0.6616], ["Mg", 0.9282, 0.8313, 0.394], ["O", 0.8092, 0.7916, 0.7602], ["O", 0.9091, 0.7798, 0.6324], ["O", 0.6379, 0.9167, 0.3515], ["Mg", 0.7703, 0.9078, 0.8056], ["Hf", 0.0694, 0.4043, 0.6461], ["O", 0.8426, 0.9002, 0.5379], ["Hf", 0.8696, 0.5676, 0.6588], ["O", 0.313, 0.2973, 0.5173], ["O", 0.3942, 0.7869, 0.6438], ["H", 0.7225, 0.3826, 0.2621], ["H", 0.5729, 0.5683, 0.2818], ["H", 0.2779, 0.8722, 0.269], ["H", 0.2751, 0.0519, 0.2127], ["H", 0.861, 0.8201, 0.8974], ["H", 0.329, 0.7469, 0.9165], ["H", 0.6207, 0.4991, 0.8385], ["H", 0.2071, 0.1561, 0.9138]]}, "structure_after_r2scan": {"lattice_angstrom": [[11.424, 0.0, 0.0], [-5.712, 9.894, 0.0], [0.0, 0.0, 24.961]], "sites_fractional": [["W", 0.162, 0.638, 0.07], ["Se", 0.8294, 0.305, 0.0023], ["Se", 0.829, 0.3052, 0.1363], ["W", 0.3308, 0.9732, 0.0705], ["Se", 0.9964, 0.6376, 0.0021], ["Se", 0.995, 0.6375, 0.1366], ["W", 0.1612, 0.1382, 0.0689], ["Se", 0.8288, 0.8049, 0.0025], ["Se", 0.8284, 0.8045, 0.136], ["W", 0.3291, 0.4718, 0.0694], ["Se", 0.9951, 0.139, 0.0023], ["Se", 0.9958, 0.1385, 0.1364], ["W", 0.4966, 0.8048, 0.07], ["Se", 0.1624, 0.4721, 0.0025], ["Se", 0.1627, 0.4714, 0.1366], ["W", 0.496, 0.3043, 0.0693], ["Se", 0.1633, 0.9698, 0.0035], ["Se", 0.1595, 0.9702, 0.135], ["W", 0.6615, 0.6379, 0.0693], ["Se", 0.3292, 0.3049, 0.0024], ["Se", 0.3287, 0.3042, 0.1361], ["W", 0.8294, 0.9724, 0.0693], ["Se", 0.4952, 0.6386, 0.0024], ["Se", 0.4956, 0.6374, 0.1367], ["W", 0.6625, 0.1386, 0.0693], ["Se", 0.3299, 0.8065, 0.0043], ["Se", 0.3295, 0.8053, 0.1371], ["W", 0.8295, 0.4718, 0.0692], ["Se", 0.4956, 0.1378, 0.0023], ["Se", 0.4979, 0.1399, 0.1368], ["W", 0.9944, 0.8026, 0.0692], ["Se", 0.6625, 0.4715, 0.0023], ["Se", 0.6623, 0.4714, 0.1361], ["W", 0.9958, 0.3051, 0.0695], ["Se", 0.6621, 0.9713, 0.0025], ["Se", 0.6632, 0.9724, 0.1365], ["O", 0.4739, 0.387, 0.7288], ["O", 0.098, 0.8574, 0.4395], ["O", 0.2385, 0.7368, 0.7772], ["Mg", 0.0515, 0.6967, 0.4842], ["Hf", 0.4288, 0.783, 0.813], ["Hf", 0.8862, 0.6749, 0.8014], ["O", 0.421, 0.4605, 0.6139], ["O", 0.9959, 0.3513, 0.7272], ["O", 0.7763, 0.4687, 0.398], ["O", 0.8301, 0.2592, 0.3496], ["O", 0.2011, 0.5544, 0.5931], ["O", 0.4705, 0.2469, 0.6027], ["Hf", 0.69, 0.5513, 0.4548], ["Mg", 0.9302, 0.0393, 0.4771], ["Mg", 0.7576, 0.2504, 0.632], ["O", 0.6865, 0.3556, 0.6735], ["O", 0.9493, 0.1804, 0.5355], ["Hf", 0.6327, 0.8301, 0.5157], ["Hf", 0.2051, 0.4552, 0.7656], ["O", 0.3629, 0.3126, 0.2928], ["Mg", 0.4726, 0.9241, 0.3327], ["Mg", 0.2381, 0.7306, 0.6951], ["Mg", 0.1685, 0.3005, 0.4643], ["O", 0.528, 0.1147, 0.3209], ["O", 0.6653, 0.5327, 0.8035], ["Mg", 0.9613, 0.4279, 0.405], ["Mg", 0.6026, 0.0684, 0.8002], ["Hf", 0.2908, 0.266, 0.5971], ["O", 0.3056, 0.7073, 0.8809], ["O", 0.7223, 0.2461, 0.5535], ["O", 0.4631, 0.7011, 0.5592], ["O", 0.4022, 0.5969, 0.7878], ["Mg", 0.4324, 0.5248, 0.5152], ["Mg", 0.303, 0.2202, 0.7335], ["Hf", 0.1213, 0.9012, 0.6299], ["Hf", 0.2929, 0.9491, 0.7768], ["O", 0.588, 0.0772, 0.6455], ["O", 0.363, 0.8618, 0.4019], ["O", 0.7572, 0.5398, 0.5923], ["O", 0.9763, 0.7405, 0.3403], ["O", 0.6118, 0.3694, 0.4946], ["O", 0.3843, 0.6011, 0.3638], ["Mg", 0.1283, 0.6376, 0.845], ["Mg", 0.7985, 0.4478, 0.5367], ["O", 0.9438, 0.4319, 0.4918], ["O", 0.0827, 0.8395, 0.8048], ["O", 0.1238, 0.0832, 0.9014], ["O", 0.1678, 0.2732, 0.7447], ["Hf", 0.7808, 0.8072, 0.6828], ["O", 0.7157, 0.4149, 0.2971], ["Mg", 0.5839, 0.4477, 0.6335], ["O", 0.2394, 0.093, 0.7935], ["O", 0.4883, 0.4792, 0.4348], ["O", 0.9559, 0.0759, 0.7999], ["O", 0.3092, 0.9565, 0.5917], ["O", 0.0745, 0.708, 0.656], ["O", 0.7454, 0.7027, 0.3997], ["Mg", 0.8408, 0.7275, 0.5538], ["O", 0.6654, 0.1633, 0.431], ["Hf", 0.4039, 0.4283, 0.3591], ["O", 0.9233, 0.0063, 0.3865], ["Hf", 0.5872, 0.9171, 0.6794], ["Hf", 0.3711, 0.15, 0.3108], ["Hf", 0.3531, 0.8018, 0.5653], ["O", 0.4645, 0.1516, 0.7376], ["Mg", 0.3929, 0.6119, 0.6345], ["O", 0.7547, 0.999, 0.7314], ["O", 0.1214, 0.6215, 0.3993], ["O", 0.5701, 0.7271, 0.6926], ["O", 0.1164, 0.0969, 0.4638], ["O", 0.9213, 0.4402, 0.6229], ["O", 0.0712, 0.8206, 0.549], ["Hf", 0.4237, 0.095, 0.6581], ["O", 0.6454, 0.6558, 0.5142], ["Hf", 0.8243, 0.2202, 0.4942], ["Hf", 0.1622, 0.8096, 0.366], ["Hf", 0.1825, 0.9937, 0.5055], ["Mg", 0.4304, 0.2845, 0.4576], ["O", 0.2538, 0.4979, 0.4749], ["O", 0.2285, 0.712, 0.5018], ["Hf", 0.3183, 0.6628, 0.426], ["Hf", 0.6669, 0.2821, 0.3636], ["Mg", 0.1298, 0.5139, 0.5227], ["O", 0.7047, 0.6005, 0.6878], ["O", 0.1282, 0.2761, 0.6205], ["Mg", 0.5474, 0.5785, 0.7436], ["O", 0.8676, 0.5389, 0.7434], ["O", 0.8689, 0.8257, 0.8585], ["Mg", 0.5368, 0.2024, 0.5383], ["Hf", 0.0652, 0.0042, 0.8309], ["Mg", 0.5961, 0.7353, 0.3754], ["O", 0.7147, 0.2667, 0.7912], ["Mg", 0.1214, 0.1121, 0.3835], ["O", 0.963, 0.2487, 0.4329], ["O", 0.7348, 0.9177, 0.6238], ["O", 0.4822, 0.9131, 0.745], ["O", 0.092, 0.4607, 0.8217], ["O", 0.4166, 0.9682, 0.8344], ["O", 0.4799, 0.2804, 0.3787], ["O", 0.8911, 0.1895, 0.6473], ["Hf", 0.9362, 0.064, 0.5997], ["O", 0.5183, 0.7549, 0.4493], ["O", 0.7487, 0.0115, 0.4652], ["O", 0.9355, 0.5731, 0.8483], ["O", 0.325, 0.0511, 0.2402], ["O", 0.2869, 0.8365, 0.3004], ["O", 0.6003, 0.5887, 0.3187], ["Mg", 0.9108, 0.4112, 0.7914], ["Hf", 0.6313, 0.3556, 0.7469], ["O", 0.515, 0.9379, 0.5253], ["O", 0.2609, 0.9233, 0.6949], ["Mg", 0.4839, 1.0, 0.4545], ["O", 0.3829, 0.0925, 0.4859], ["Mg", 0.7819, 0.5918, 0.3363], ["Hf", 0.9576, 0.1505, 0.7235], ["O", 0.8631, 0.6227, 0.4948], ["O", 0.9765, 0.0134, 0.6764], ["O", 0.2314, 0.301, 0.3913], ["Hf", 0.7942, 0.0832, 0.3853], ["O", 0.232, 0.5464, 0.6939], ["O", 0.6179, 0.9041, 0.8328], ["O", 0.1206, 0.0579, 0.5739], ["O", 0.2094, 0.0182, 0.352], ["O", 0.2589, 0.1298, 0.6611], ["Mg", 0.9295, 0.837, 0.3941], ["O", 0.8294, 0.8026, 0.759], ["O", 0.9082, 0.7847, 0.632], ["O", 0.6385, 0.9229, 0.3514], ["Mg", 0.7745, 0.9128, 0.8028], ["Hf", 0.0721, 0.41, 0.6453], ["O", 0.848, 0.9075, 0.5355], ["Hf", 0.871, 0.5747, 0.6584], ["O", 0.3174, 0.3097, 0.5174], ["O", 0.3964, 0.7942, 0.6445], ["H", 0.7112, 0.3885, 0.2604], ["H", 0.5728, 0.5702, 0.2816], ["H", 0.2807, 0.8828, 0.2685], ["H", 0.2576, 0.0509, 0.2171], ["H", 0.8563, 0.8143, 0.8968], ["H", 0.3332, 0.7701, 0.9104], ["H", 0.6214, 0.5056, 0.8379], ["H", 0.2125, 0.1441, 0.9149]]}, "definitions": "The barrier for holes is the channel's valence edge less the insulator's, and that for electrons is the insulator's conduction edge less the channel's. By our own rule, the glass's valence edge passes over one filled level for every 20 anions, which in oxides usually puts it 0.2 to 0.7 eV under the highest, and with nitrogen can put it further. Its conduction edge passes over up to as many empty levels that are spread over fewer than ten atoms.", "run_times": ["r²SCAN and HSE06 on the channel in our DFT code, 2 runs (3 to 12 atoms): 24 to 45 s each on 16 vCPUs (AMD EPYC, Intel Xeon).", "melt, quench and vibrations of the glass with PET-MAD, 6 runs (110 atoms): 1,648 to 2,528 s each on 4 vCPUs (AMD EPYC).", "r²SCAN relaxation of the glass in our DFT code, 6 runs (110 atoms): 123 to 495 s each on 16 vCPUs (AMD EPYC, Intel Xeon).", "levels of the glass in our DFT code, once with HSE06 and twice with dielectric-dependent PBE0, 6 runs (110 atoms): 381 to 506 s each on 16 vCPUs (AMD EPYC).", "melt and quench of the film with PET-MAD, 16 runs (142 atoms): 811 to 3,202 s each on 4 vCPUs (AMD EPYC, Intel Xeon).", "relaxation of the sheet on the film with PET-MAD and D3, 16 runs (178 atoms): 383 to 1,352 s each on 4 vCPUs (AMD EPYC).", "r²SCAN+rVV10 relaxation of the stack in our DFT code, 16 runs (178 atoms): 99 to 812 s each on 16 vCPUs (AMD EPYC, Intel Xeon)."]}